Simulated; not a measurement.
{"material": "ScIn₃ on ZnO(10-10)", "family": "contacts to zinc oxide and gallium oxide", "design": {"semiconductor": "ZnO", "face": "(10-10)", "contact": "ScIn3"}, "name": "ScIn₃ on ZnO(10-10)", "semiconductor": "ZnO", "semiconductor_face": "(10-10)", "contact": "ScIn3", "contact_structure": "relaxed from COD 1539387", "contact_space_group": "Pm-3m", "spin": "none, so any magnetic order is left out", "terminating_element": null, "segregated_element": null, "method": "Periodic cells of alternating semiconductor and contact, each with two interfaces and its own orientation of the contact, which takes the strain. The learned potential PET-MAD chose each cell's endings and arrangement. Our DFT code then relaxed all but the semiconductor's middle in r²SCAN (PAW, 480 eV). A barrier joins r²SCAN's Fermi level to the bulk's HSE06 band edges through the electrostatic potential in that middle, with spin–orbit coupling in the valence edge. It and the interface energy are means of the cell's two interfaces. The interface energy is against the bulk semiconductor and the strained contact, whose strain energy is the learned potential's, at the chemical potentials given, which are in the middle of any range that is left free, and against the pure element for any added atoms. That with no reservoir has each cell at the potentials that favour it least, of those that the two crystals allow. A relaxation has settled once its forces are under 0.12 eV/Å and the next step promises under 0.03 eV, or once they are under 0.35 eV/Å and two steps have gained under 0.03 eV.", "check_against_measurements": {"summary": "This method failed its comparison with measurements on such contacts. Against published electron barriers of 28 contacts on ZnO and β-Ga₂O₃, it was 0.57 eV off (root mean square), and 0.28 eV too low on average. The difference between two contacts was 0.75 eV off, which is worse than the 0.25 eV of predicting none, as it makes barriers vary with the metal far more than measured ones do. Compounds and interface energies are unchecked. That comparison came before the search was made to favour stoichiometric faces, and a rerun of most of its cases was still worse than predicting none. The calculated gaps of ZnO and β-Ga₂O₃ are only 2.50 and 4.19 eV, against a measured 3.35 (as quoted in Allen's thesis, University of Canterbury, 2008) and 4.88 (as quoted by Mock et al., Physical Review B 96, 245205, 2017), so hole barriers are probably too low. So these values are this method's, and aren't known to be a real contact's.", "properties": {}}, "notes": ["every interface is clean and at 0 K; the search lets the outer 3 to 4 Å of each crystal mix, which for a reactive metal can take up most or all of the contact, as that may be only 11 Å thick", "the search is short and can miss the lowest arrangement, and the barriers have no image lowering or band bending", "the k-mesh is shifted to leave out the zone's centre, so states at a band's very edge aren't sampled; a negative barrier means that the Fermi level lies in the band, and its size is rough", "VASP supplied the band edges' small steps from the k-mesh to the true extrema, and the spin–orbit shift", "in choosing the cells, any more or less O than a stoichiometric face has was priced at whichever end of the semiconductor's range of chemical potentials favours it least"], "caution": "Some of these results are doubtful; see the notes after them.", "electron_barrier_eV": -0.18, "hole_barrier_eV": 2.67, "hse06_band_gap_eV": 2.5, "interface_energy_J_per_m2": -2.23, "interface_energy_with_no_reservoir_J_per_m2": -0.82, "values_are": "means over the cells", "cells_without_a_result": 0, "barrier_standard_error_eV": 0.27, "barrier_standard_error_is": "from the 0.27 eV by which such a contact's cells usually scatter", "chemical_potentials_against_the_elements_eV": {"Zn": -1.64, "O": -1.64, "Sc": -0.81, "In": -0.27}, "cells": [{"contact_face": "(111)", "contact_strains_percent": [2.1, -4.9], "area_angstrom2": 33.8, "formula": "In14O34Sc8Zn32", "electron_barrier_eV": -0.18, "hole_barrier_eV": 2.67, "interface_energy_J_per_m2": -2.23, "rough_electron_barriers_at_the_semiconductors_upper_and_lower_faces_from_the_field_in_its_middle_eV": [0.01, -0.36], "k_mesh": [6, 6, 1], "largest_force_eV_per_angstrom": 0.08, "relaxation_settled": true, "thickest_mixed_layer_angstrom": 3.0, "contact_atoms": 22, "contact_atoms_over_3.6_angstrom_from_the_semiconductors": 10, "structure_from_the_learned_potential": {"lattice_angstrom": [[3.239, 5.226, 0.0], [-3.239, 5.226, 0.0], [-1.098, -0.678, 38.908]], "species": ["In", "In", "In", "O", "Zn", "Sc", "Sc", "O", "O", "O", "Zn", "Zn", "Zn", "O", "O", "Zn", "O", "O", "Zn", "Zn", "Zn", "O", "Zn", "O", "Zn", "O", "Zn", "O", "Zn", "O", "Zn", "O", "Zn", "O", "Zn", "O", "Zn", "O", "Zn", "O", "Zn", "O", "Zn", "O", "Zn", "O", "Zn", "O", "Zn", "O", "Zn", "O", "Zn", "Zn", "O", "O", "O", "O", "Zn", "Zn", "Zn", "Zn", "O", "O", "Zn", "Zn", "Sc", "O", "O", "Sc", "O", "Sc", "O", "Zn", "In", "In", "In", "Sc", "In", "In", "Sc", "In", "In", "In", "Sc", "In", "In", "In"], "cartesian_positions_angstrom": [[-0.422, 4.013, -13.587], [0.767, 1.321, -13.272], [-0.125, 8.845, -13.39], [0.337, 4.823, -11.623], [1.55, 3.075, -11.35], [1.566, 6.045, -10.548], [-1.425, 4.872, -10.51], [-1.611, 2.874, -10.107], [0.048, 0.43, -9.51], [-0.052, 5.844, -9.296], [-0.323, 7.931, -9.289], [0.337, 2.536, -9.258], [-0.004, 10.421, -7.483], [0.014, 3.183, -7.46], [-0.017, 8.446, -7.456], [0.005, 5.17, -7.404], [-1.632, 5.822, -6.562], [1.631, 5.835, -6.57], [1.611, 7.814, -6.536], [-1.611, 7.798, -6.469], [1.622, 5.24, -4.649], [1.619, 3.259, -4.666], [-1.623, 5.216, -4.641], [-1.619, 3.238, -4.698], [0.0, 2.62, -3.74], [0.0, 0.64, -3.74], [0.0, 7.846, -3.74], [0.0, 5.866, -3.74], [0.0, 0.008, -1.87], [0.0, 8.479, -1.87], [0.0, 5.233, -1.87], [0.0, 3.253, -1.87], [1.619, 2.62, -0.935], [-1.619, 5.866, -0.935], [-1.619, 2.62, -0.935], [1.619, 5.866, -0.935], [-1.619, 5.233, 0.935], [-1.619, 3.253, 0.935], [1.619, 5.233, 0.935], [1.619, 3.253, 0.935], [0.0, 7.846, 1.87], [0.0, 5.866, 1.87], [0.0, 2.62, 1.87], [0.0, 0.64, 1.87], [0.0, 5.233, 3.74], [0.0, 3.253, 3.74], [0.0, 0.008, 3.74], [0.0, 8.479, 3.74], [-1.62, 2.628, 4.655], [1.618, 5.875, 4.651], [1.618, 2.611, 4.657], [-1.615, 5.86, 4.682], [1.569, 5.194, 6.467], [-1.553, 5.235, 6.534], [-1.609, 3.252, 6.562], [1.568, 3.213, 6.585], [-0.006, 0.49, 7.396], [0.037, 5.939, 7.448], [0.0, 7.904, 7.444], [-0.048, 2.488, 7.444], [2.782, 5.17, 9.238], [0.531, 5.739, 9.438], [-0.175, 2.652, 9.426], [-0.046, 8.352, 9.595], [-1.681, 7.016, 9.768], [-1.35, 4.147, 9.798], [-0.796, 1.731, 11.591], [1.261, 2.225, 11.784], [-1.371, 3.725, 11.795], [-0.226, 8.567, 11.85], [0.495, 6.662, 12.129], [-1.234, 5.654, 12.444], [3.109, 5.285, 12.622], [3.194, 5.302, 14.707], [-1.454, 3.043, 14.94], [-1.35, 7.648, 15.026], [1.663, 5.478, 17.118], [-1.654, 5.424, 17.284], [0.096, 2.917, 17.484], [0.059, 8.036, 17.73], [-0.034, 9.596, 20.38], [-1.727, 6.97, 20.069], [-0.09, 4.382, 20.148], [1.582, 6.9, 20.192], [-0.038, 2.475, 22.776], [1.532, 5.095, 23.075], [-0.082, 7.674, 22.742], [-1.646, 5.132, 23.016]]}, "structure_relaxed_in_r2scan": {"lattice_angstrom": [[3.239, 5.226, 0.0], [-3.239, 5.226, 0.0], [-1.024, -1.009, 38.858]], "species": ["In", "In", "In", "O", "Zn", "Sc", "Sc", "O", "O", "O", "Zn", "Zn", "Zn", "O", "O", "Zn", "O", "O", "Zn", "Zn", "Zn", "O", "Zn", "O", "Zn", "O", "Zn", "O", "Zn", "O", "Zn", "O", "Zn", "O", "Zn", "O", "Zn", "O", "Zn", "O", "Zn", "O", "Zn", "O", "Zn", "O", "Zn", "O", "Zn", "O", "Zn", "O", "Zn", "Zn", "O", "O", "O", "O", "Zn", "Zn", "Zn", "Zn", "O", "O", "Zn", "Zn", "Sc", "O", "O", "Sc", "O", "Sc", "O", "Zn", "In", "In", "In", "Sc", "In", "In", "Sc", "In", "In", "In", "Sc", "In", "In", "In"], "cartesian_positions_angstrom": [[-0.41, 4.024, -13.625], [0.809, 1.374, -13.175], [-0.131, 9.007, -13.375], [0.314, 4.83, -11.626], [1.59, 3.143, -11.35], [1.575, 6.023, -10.533], [-1.458, 4.867, -10.536], [-1.58, 2.87, -10.076], [0.065, 0.471, -9.444], [-0.066, 5.868, -9.301], [-0.336, 7.953, -9.314], [0.343, 2.546, -9.278], [0.006, 10.427, -7.494], [0.019, 3.207, -7.45], [-0.012, 8.455, -7.448], [0.006, 5.191, -7.444], [-1.625, 5.833, -6.546], [1.634, 5.839, -6.564], [1.618, 7.82, -6.559], [-1.61, 7.813, -6.487], [1.622, 5.24, -4.67], [1.62, 3.261, -4.654], [-1.622, 5.213, -4.66], [-1.619, 3.236, -4.686], [0.0, 2.62, -3.74], [0.0, 0.64, -3.74], [0.0, 7.846, -3.74], [0.0, 5.866, -3.74], [0.0, 0.008, -1.87], [0.0, 8.479, -1.87], [0.0, 5.233, -1.87], [0.0, 3.253, -1.87], [1.619, 2.62, -0.935], [-1.619, 5.866, -0.935], [-1.619, 2.62, -0.935], [1.619, 5.866, -0.935], [-1.619, 5.233, 0.935], [-1.619, 3.253, 0.935], [1.619, 5.233, 0.935], [1.619, 3.253, 0.935], [0.0, 7.846, 1.87], [0.0, 5.866, 1.87], [0.0, 2.62, 1.87], [0.0, 0.64, 1.87], [0.0, 5.233, 3.74], [0.0, 3.253, 3.74], [0.0, 0.008, 3.74], [0.0, 8.479, 3.74], [-1.619, 2.634, 4.687], [1.623, 5.883, 4.619], [1.613, 2.602, 4.676], [-1.617, 5.858, 4.658], [1.572, 5.193, 6.453], [-1.545, 5.259, 6.555], [-1.613, 3.278, 6.562], [1.505, 3.218, 6.569], [-0.019, 0.48, 7.384], [0.062, 6.02, 7.337], [-0.042, 7.979, 7.437], [-0.089, 2.487, 7.517], [2.956, 5.072, 9.296], [0.698, 6.013, 9.312], [-0.275, 2.642, 9.478], [-0.203, 8.104, 9.501], [-1.764, 6.856, 9.814], [-0.942, 4.412, 9.928], [-0.762, 1.787, 11.568], [1.291, 2.252, 11.796], [-1.314, 3.805, 11.824], [-0.196, 8.639, 11.664], [0.514, 6.763, 12.161], [-1.192, 5.736, 12.558], [3.124, 5.314, 12.615], [2.881, 5.373, 14.591], [-1.596, 2.937, 14.984], [-1.602, 7.972, 15.012], [1.575, 5.533, 16.965], [-1.722, 5.486, 17.135], [0.063, 2.994, 17.583], [0.069, 8.103, 17.763], [0.099, 9.534, 20.474], [-1.621, 6.878, 20.031], [0.036, 4.338, 20.264], [1.704, 6.832, 20.225], [0.096, 2.4, 22.7], [1.607, 5.016, 23.214], [0.004, 7.575, 22.747], [-1.542, 5.065, 23.172]]}}], "notes_on_the_results": {"notes": ["in cell 1 one or more of the contact's atoms have at least four O neighbours, as in their oxide, which the mixed layer's thickness can miss; the barrier is that of this reacted interface", "at electron barriers under 0.37 eV the Fermi level is inside r²SCAN's own conduction band, whose electrons may hold the barrier up", "in its cell the two crystals have mixed, so the interface isn't abrupt: the barrier there is that of the mixed layer found, and not of the contact's own crystal and face, and the interface energy includes the heat of that reaction, as far as this thin cell and short search let it go", "the search could add or remove atoms at the chemical potentials given, as if from a reservoir, and the interface energy includes what that gained; had the two crystals been their only source, with pure elements left over, the same cells would give −0.82 J/m², or less if those elements reacted in turn"]}, "run_times": ["structure search with the learned potential PET-MAD (88 atoms): 493 s on 16 vCPUs (AMD EPYC).", "r²SCAN relaxation in our DFT code (88 atoms): 105 s on 16 vCPUs (Intel Xeon).", "r²SCAN single point in our DFT code (88 atoms): 262 s on 16 vCPUs (AMD EPYC)."]}